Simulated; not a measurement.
{"formula": "Na2Fe(SO4)2·2H2O", "space_group": "P2_1/c", "property": "relaxed structure and formation energy", "method": {"name": "r²SCAN+U (U = 2.5 eV on Fe)", "program": "dft", "known_error": "On oxides and halides with a U in our tests, it missed measured formation enthalpies by 0.03 eV per atom and volumes by 1% on average. Its competing phases and elements may have used any of our builds. Put on one zero, their energies agreed within 0.13 meV per atom in nine of ten, but about one magnetic run in fifty ended in another state."}, "notes": ["A learned potential took the relaxation's first steps, and DFT finished it. No distortion of lower symmetry was looked for, except any that an order of spins or orbitals brings, so the crystal may be unstable against one.", "The hull is built from a list of measured and predicted phases of these elements, in the same method. Most of those were relaxed by a learned potential and then loosely by DFT, which in a few left the potential's cell as it was.", "The energies of the metals with a U, and of O₂, F₂ and Cl₂, each have a shift that is fitted to measured formation enthalpies.", "The formation energy leaves out zero-point energy, which matters with so much hydrogen.", "A label such as H1 counts that element's sites, in the structure's order.", "The formation energy is relative to bcc Na, Fe's fitted energy, H₂ molecules, orthorhombic S₈ and O₂'s fitted energy.", "Our list of phases has no other structure of this formula, so none was compared.", "Its gap is called direct or indirect in the zone of the magnetic cell, which is twice as large as the crystal's primitive cell and folds its bands.", "In our tests on oxides, the gap in r²SCAN with a U missed measured ones by 0.5 eV on average, and was about as often too wide as too narrow.", "r²SCAN+U can choose the wrong magnetic order, or give one to a crystal that really has none."], "caution": "Some of these results are doubtful; see the notes after them.", "structure": {"cell": {"a": 5.72, "b": 12.916, "c": 5.453, "beta": 105.96}, "sites": [["Na", "4e", 0.4243, 0.1175, 0.7464], ["Fe", "2a", 0, 0, 0], ["H", "4e", 0.0927, 0.2044, -0.0027], ["H", "4e", 0.3172, 0.1533, 0.1885], ["S", "4e", 0.223, 0.6175, 0.0734], ["O", "4e", 0.013, 0.1696, 0.4894], ["O", "4e", 0.1886, 0.1402, 0.0299], ["O", "4e", 0.2318, 0.5397, 0.873], ["O", "4e", 0.2661, 0.5609, 0.3225], ["O", "4e", 0.4245, 0.6914, 0.0909]], "relaxed_in": "r²SCAN+U (U = 2.5 eV on Fe)", "before_relaxation": {"source": "a calculated one from the Materials Project", "space_group": "P2_1/c", "cell": {"a": 5.814, "b": 13.262, "c": 5.55, "beta": 106.51}, "sites": [["Na", "4e", 0.4225, 0.118, 0.7403], ["Fe", "2a", 0, 0, 0], ["H", "4e", 0.0903, 0.2013, 0.0066], ["H", "4e", 0.3242, 0.1503, 0.1826], ["S", "4e", 0.2229, 0.6172, 0.0755], ["O", "4e", 0.0065, 0.1725, 0.4847], ["O", "4e", 0.1883, 0.1387, 0.0269], ["O", "4e", 0.2276, 0.5435, 0.8704], ["O", "4e", 0.2609, 0.5585, 0.3175], ["O", "4e", 0.4301, 0.6872, 0.1038]]}}, "values": {"formation_energy_eV_per_atom": -1.637, "energy_above_hull_meV_per_atom": 0, "band_gap_eV": 3.61, "gap_is_direct": true, "least_direct_gap_eV": 3.61, "density_g_per_cm3": 2.83, "volume_Å3_per_atom": 10.19, "magnetic_order": "antiferromagnetic", "kind_of_order_is_decided_in_this_method": true, "net_moment_μB_per_formula_unit": 0.0, "dimensions_of_bonding": 3, "is_polar": false, "nearest_neighbours_Å": {"H–O": 0.98, "S–O": 1.46, "Fe–O": 2.09, "Na–O": 2.33}, "neighbours": {"Na": "8 O at 2.33 to 2.87 Å", "Fe": "6 O (2 at 2.09 and 4 at 2.16 Å) [FeO₆ octahedron, angles 86 to 94°]", "H1 and H2": "1 O at 0.98 Å, facing 1 O at 1.69 to 1.70 Å (O–H···O 162 to 165°)", "S": "4 O (1 at 1.46, 1 at 1.48 and 2 at 1.50 Å)", "O1": "1 S at 1.46 Å and 1 Na at 2.48 Å", "O2": "2 H at 0.98 Å (105° apart), 1 Fe at 2.09 Å and 1 Na at 2.33 Å", "O3": "1 S at 1.50 Å, 1 Fe at 2.16 Å (S–O–Fe 135°) and 2 Na at 2.45 and 2.87 Å", "O4": "1 S at 1.50 Å, 1 Fe at 2.16 Å (S–O–Fe 128°) and 2 Na at 2.55 and 2.63 Å", "O5": "1 S at 1.48 Å and 2 Na at 2.43 and 2.69 Å"}, "shortest_distances_of_other_pairs_Å": {"Na–S": 3.01, "Na–Fe": 3.46}, "lowest_mixture_of_other_formulas": [{"formula": "Na2Fe(SO4)2·4H2O", "space_group": "P2_1/c", "share_of_atoms": 0.526, "formation_energy_eV_per_atom": -1.509, "structure_is_from": "the Materials Project"}, {"formula": "Na6Fe(SO4)4", "space_group": "P2_1/c", "share_of_atoms": 0.284, "formation_energy_eV_per_atom": -1.969, "structure_is_from": "the Materials Project"}, {"formula": "FeSO4·H2O", "space_group": "C2/c", "share_of_atoms": 0.19, "formation_energy_eV_per_atom": -1.484}], "energy_above_that_mixture_meV_per_atom": -2}, "notes_on_the_results": {"notes": ["Through its 8 O, Na shares edges with 2 Na, 2 Fe and 2 S, and corners with 2 Na, 1 Fe and 3 S. Through its 6 O, Fe shares edges with 4 Na, and corners with 2 Na and 4 S. Through its 4 O, S shares edges with 2 Na, and corners with 3 Na and 2 Fe.", "The relaxed crystal is itself among the listed phases, one from the Materials Project, and the Materials Project or the COD lists a sample in its space group.", "Occupations of the d shells' natural orbitals, out of 1 for each spin, with U = 2.5 eV on Fe: Fe, majority 1.00 × 3, 0.99 × 2 and minority 0.99, 0.10, 0.08, 0.03, 0.02.", "The electrons with a U may settle in several states, and this is the lowest that a search found in this cell."]}, "run_times": {"relaxation_and_ground_state": ["The learned potential PET-OMat, first guess at the structure, which DFT may not use (38 atoms): 14 s on 4 vCPUs (AMD EPYC).", "r²SCAN+U single point, 20 runs (spin-polarised): from 14 s (38 atoms, 24 k-points, light settings) to 2.0 min (76 atoms, 56 k-points) on 16 vCPUs (AMD EPYC), summing to 10 min.", "r²SCAN+U single point (38 atoms, 24 k-points, light settings): 19 s on 4 vCPUs (AMD EPYC).", "r²SCAN+U search for the lowest filling of the orbitals (38 atoms, 10 k-points, spin-polarised, light settings): 4.9 min on 4 vCPUs (AMD EPYC).", "r²SCAN+U search for the lowest filling of the orbitals (76 atoms, 6 k-points, spin-polarised, light settings): 71 s on 16 vCPUs (AMD EPYC).", "r²SCAN+U relaxation (38 atoms, 24 k-points, spin-polarised, 8 steps): 50 s on 16 vCPUs (AMD EPYC).", "r²SCAN+U single point with band energies, 2 runs (76 atoms, 56 k-points, spin-polarised): 1.9 min (bands at 33 k-points) and 2.8 min (bands at 50 k-points) on 16 vCPUs (AMD EPYC).", "Together these used 5.0 vCPU-hours."]}}